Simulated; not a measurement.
{"fragment": "AlHCl", "formula": "AlHCl", "face": "Co(0001)", "about": "Part of a network of reactions for the thermal atomic layer deposition of Co on itself. The slab was cut from the crystal at rev-vdW-DF2's lattice (a = 2.478, c = 4.003 Å), and is 6.0 Å thick, with its lowest 50% of atoms held. It's a magnet in rev-vdW-DF2, with up to 1.7 μB on an atom, and the learned potentials that proposed its structures take no spin. In rev-vdW-DF2's tests of this slab with Cl, CO and an adatom, a finer k-mesh than the energies' moved an energy of adsorption by up to 0.02 eV (1.2%), a wider cell (where the site was the same) by 0.01 eV (0.7%), and more held layers by 0.02 eV (0.9%), where the percentages are of those energies' mean size. r²SCAN+rVV10 makes the clean slab a stronger magnet than rev-vdW-DF2 does (1.80 μB an atom against 1.67), and can stand apart on it: counted from CH₄ and H₂, it puts a C atom 0.67 eV higher, against at most 0.13 on the pure metals without spin.", "method": "Plane-wave PAW DFT. rev-vdW-DF2 made the structures and vibrations, from starts that learned potentials proposed, and r²SCAN+rVV10, optB88-vdW and RPBE are single points on those structures. optB88-vdW is close kin to rev-vdW-DF2, so their agreement shows little, and RPBE has no dispersion, so it binds large fragments too weakly. A star marks what is adsorbed. Each fragment is alone in its cell on a clean face, where a film that grows is crowded and rough. Energies are electronic, with no zero-point energy unless they say so. The slab is Co64, with its lowest 32 atoms held, in a cell of 0.85 nm² by 22.5 Å, with a dipole correction. Its k-mesh is 2×2 shifted for structures and 3×3 shifted for energies, which are extrapolated from a Gaussian smearing of 0.2 eV. Each energy had a search for lower electronic states. rev-vdW-DF2's also tested for a magnet, and the other methods have spin only where it found one. Free molecules and solids were relaxed in rev-vdW-DF2 too, in cells and meshes of their own, and each method has one cutoff for them and the slab. Atoms count as bonded within 1.22 times the sum of their covalent radii plus 0.1 Å, and hollows of different stacking aren't told apart. Wavenumbers are with the slab held still, so by the reduced mass the stretch of a bond to one of its atoms is too low, by up to about half where that atom is much the lighter.", "search": "The learned potential PET-MAD relaxed 40 starts, which were made by docking it at random sites. It then tried 16 changes to the lowest. Another learned potential relaxed 96 more starts. DFT relaxed 3 of the proposed structures.", "known_errors": ["Against 9 binding energies of H, O and small molecules on Ru, Rh and Ir, derived from measurements, the mean absolute error was 0.33 eV (29% of the mean size) in rev-vdW-DF2, 0.49 (43%) in r²SCAN+rVV10, 0.33 (29%) in optB88-vdW and 0.29 (25%) in RPBE. In rev-vdW-DF2, all of them were too strong. RPBE's error is mostly that of NH₃ and two alkanes, which it binds too weakly or not at all. In rev-vdW-DF2, 7 differences between them of over 0.2 eV (0.61 on average) were 25% off, and 100% had the right sign. So rev-vdW-DF2 missed our pass mark (0.2 eV and 25%, with differences under 50% off and 85% right in sign). Trends between faces are barely tested. No measured case had a halogen, a precursor or a large ligand, or was on Mo or a compound.", "In all 26 whole reactions that were checked against tabulated enthalpies (of metal halides, carbonyls and RuO₄), all four methods put the way from the gaseous precursor to the film too far uphill, by a mean 1.6 to 1.9 eV a molecule (47% to 57% of the mean size). Their spread doesn't show this error, and how it's shared among the steps is unknown.", "A random 75 early fragments were searched again, about three times as hard and from another seed. In rev-vdW-DF2 that found a state over 0.1 eV lower (3% of a mean formation energy) in 6 of them, by at most 0.8 eV. The larger ones among them had had about 50 to 65 starts on PET-MAD, where later ones have 112."], "first_starts_that_became_something_else_on_PET-MAD": {"AlCl* + H*": 17, "Al* + Cl* + H*": 12, "AlH* + Cl*": 6}, "formation_energy_eV": {"reaction": "Al(solid) + HCl(g) → AlHCl*", "rev-vdW-DF2": -2.0, "r²SCAN+rVV10": -2.06, "optB88-vdW": -2.15, "RPBE": -1.31, "range": "0.84 eV, 45% of their mean size (0.15 eV without RPBE)", "signs": "agree"}, "in_rev-vdW-DF2": {"bonded": "Al to 3 Co; Cl to 1 Co", "bonds_to_the_slab_Å": {"Al1–Co(s)": [2.44, 2.45, 2.63], "Cl2–Co(s)": [2.41]}, "own_bonds_Å": {"Al1–Cl2": 2.31, "Al1–H3": 1.59}, "bader_charge_e": 0.48, "bader_charges_e": {"Al1": 1.86, "Cl2": -0.71, "H3": -0.67}, "work_function_eV": {"clean": 5.21, "with_it": 5.28}, "d_band_centre_of_the_bonded_atoms_when_clean_eV": -1.39, "moment_of_the_cell_μB": {"clean": 106.89, "with_it": 106.05}, "largest_move_of_a_slab_atom_Å": 0.07, "wavenumbers_cm-1": "28 39 84 132 273 304 349 546 1874", "structure_Å": "Al1 0.00 0.00 2.04; Cl2 -1.96 1.16 2.42; H3 0.57 -0.34 3.48; Co(s) -0.25 -1.31 -0.02; Co(s) -1.52 0.86 0.07; Co(s) 1.00 0.86 -0.02"}, "run_times": ["a search for a fragment's poses with the learned potential PET-MAD (67 atoms): 115 s on 16 vCPUs (Intel Xeon).", "relaxations with a learned potential, and not DFT (67 atoms): 17 s on one shared H100.", "rev-vdW-DF2 relaxation of a slab, 4 runs (64 to 67 atoms): 82 to 410 s each on 16 vCPUs (Intel Xeon).", "rev-vdW-DF2 single point on a slab, with a search for lower electronic states, 3 runs (64 to 67 atoms): 138 to 314 s each on 16 vCPUs (Intel Xeon).", "r²SCAN+rVV10 single point on a slab, with a search for lower electronic states, 2 runs (64 to 67 atoms): 241 to 650 s each on 16 vCPUs (AMD EPYC).", "optB88-vdW single point on a slab, with a search for lower electronic states, 2 runs (64 to 67 atoms): 191 to 277 s each on 16 vCPUs (AMD EPYC, Intel Xeon).", "RPBE single point on a slab, with a search for lower electronic states, 2 runs (64 to 67 atoms): 124 to 248 s each on 16 vCPUs (AMD EPYC, Intel Xeon).", "rev-vdW-DF2 force constants of an adsorbate by finite differences in the DFT code (67 atoms): 462 s on 16 vCPUs (Intel Xeon)."]}